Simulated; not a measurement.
{"formula": "CeRh3", "space_group": "Pm-3m", "property": "phonon-limited electrical resistivity", "method": {"name": "Harmonic phonons and their coupling to the electrons by linear response in r²SCAN, without spin–orbit coupling, and then the Boltzmann equation, whose result our own script scales to the converged plasma energy", "program": "dft", "known_error": "In our tests it gave 0.35 to 1.6 times the measured resistivities of 37 compounds, and typically 0.85 times, but no crystal in those tests has f electrons among its bands."}, "notes": ["The mesh of phonons stands for a supercell 12 Å wide. The electrons' smearing of 0.4 eV, with which the phonons were calculated, can hide a weak charge-density wave. For the sums over the Fermi surface, the phonons and their coupling were interpolated onto a much denser mesh.", "The wire is a square one along an edge of the cubic cell, whose walls scatter every electron diffusely. Wires in other directions may differ: in our two tests on cubic metals, they gave up to 7% more in NiAl, and about twice as much in ReO₃.", "r²SCAN treats the f electrons of Ce as ordinary band electrons, which is wrong where they are nearly localised. Their repulsion, which is left out, makes them heavier and scatters the carriers, so the real resistivity may be several times higher. Spin–orbit coupling is left out, which may matter with Ce.", "In our tests on 20 superconductors, λ in r²SCAN was typically 1.5 times the value inferred from experiment.", "The remaining notes are on the crystal's structure and ground state.", "r²SCAN leaves the 4f electron of trivalent Ce at the Fermi level, which can make an insulator a metal. A partly filled 4f shell has several states in r²SCAN, and a calculation can end in one that is up to 0.1 eV per atom above the lowest."], "caution": "Some of these results are doubtful; see the notes after them.", "structure": {"cell": {"a": 4.032}, "sites": [["Ce", "1a", 0, 0, 0], ["Rh", "3c", 0, 0.5, 0.5]], "relaxed_in": "r²SCAN", "starting_structure": "a measured one from the Crystallography Open Database"}, "values": {"resistivity_300K_microohm_cm": 13, "resistivity_rise_300K_percent_per_K": 0.35, "resistivity_77K_microohm_cm": 2.3, "resistivity_of_8nm_wire_along_best_of_three_axes_300K_microohm_cm": 20, "current_weighted_mean_free_path_300K_nm": 6.6, "drude_lifetime_300K_fs": 12, "electronic_thermal_conductivity_by_wiedemann_franz_300K_W_per_m_K": 55, "plasma_energy_eV": 5.5, "root_mean_square_fermi_speed_1e6_m_per_s": 0.49, "states_of_both_spins_at_fermi_level_per_eV_per_atom": 0.78, "electron_phonon_coupling_lambda": 0.32, "transport_electron_phonon_coupling": 0.35, "phonon_energy_below_which_half_of_the_transport_coupling_lies_meV": 15, "phonon_energy_below_which_half_of_the_resistivity_at_77K_lies_meV": 14}, "ground_state": {"method": "r²SCAN", "program": "dft", "energy_above_hull_meV_per_atom": 0, "magnetic_order": "none"}, "notes_on_the_results": {"notes": ["In μΩ cm, the resistivity is 1207 times the transport coupling, λ_tr, over the square of the plasma energy in eV, times 0.97 for how fully 300 K excites the phonons, and times 0.97 for the rest: the current favours the states that scatter least, and the bands change within kT of the Fermi level. The rise with temperature and the value at 77 K are by Ziman's formula, which at 77 K lay 10 to 80% above the full Boltzmann equation in our tests.", "The mean free path isn't scaled to the converged plasma energy, and its convergence with the mesh for the Fermi surface wasn't checked. With an eighth of the points on the mesh for the Fermi surface, the resistivity comes out 3% lower, and the wire's differs by 2%. The full mesh's density of states is within 3% of the converged one. The phonons' own mesh wasn't refined. The phonons were calculated directly at none of the wavevectors that would double the primitive cell, so an instability there could be missed.", "The remaining notes are on the crystal's structure and ground state.", "Learned potentials relaxed some other structures of this formula and put them higher, and DFT didn't calculate them, so one may still be lower."]}, "run_times": {"this_property": ["r²SCAN single point (4 atoms, 128 k-points): 5 s on 4 vCPUs (AMD EPYC).", "r²SCAN relaxation, 2 runs (4 atoms): 9 s (9×9×9 k-mesh, 4 steps) and 11 s (3,456 k-points, 2 steps) on 4 vCPUs (AMD EPYC).", "r²SCAN DFPT electron–phonon coupling with its ground state, Boltzmann resistivity and Eliashberg equations (4 atoms, 9×9×9 k-mesh, 3×3×3 q-mesh, 24×24×24 fine k- and q-mesh): 4.0 min on 16 vCPUs (AMD EPYC).", "Together these used 66 vCPU-minutes."]}}